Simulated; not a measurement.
{"formula": "Ac2MnSnS6", "space_group": "P2_1/c", "property": "Bader charges", "method": {"name": "r²SCAN, with Bader's analysis of the density", "program": "our DFT code", "known_error": "In our tests on over 100 crystals, our DFT code's and VASP's mean charges of an element differed by 0.01 e in the median, and by about 0.3 e at most, in perchlorates, where our DFT code's match a calculation with all the electrons."}, "notes": ["A Bader charge is not an oxidation state: in a salt it's usually smaller, and in an alloy it also counts how the atoms share the space.", "Our own script averages the atoms' charges, and gives any maximum of the density on a bond between two like atoms of a non-metal or metalloid to those atoms.", "The values leave out spin–orbit coupling.", "The remaining notes are on the crystal's structure and ground state.", "r²SCAN can choose the wrong magnetic order, or give one to a crystal that really has none."], "caution": "The crystal's structure or ground state is in some doubt; see the notes after the results.", "structure": {"cell": {"a": 6.702, "b": 7.315, "c": 11.77, "beta": 124.5}, "sites": [["Mn", "2a", 0, 0, 0], ["Ac", "4e", 0.2195, 0.0929, 0.7506], ["Sn", "2d", 0.5, 0, 0.5], ["S", "4e", 0.1376, 0.1885, 0.451], ["S", "4e", 0.263, 0.6906, 0.4527], ["S", "4e", 0.3461, 0.0149, 0.2473]], "relaxed_in": "r²SCAN", "starting_structure": "a calculated one from the Alexandria database"}, "values": {"mean_charges_e": {"Mn": 1.29, "Ac": 2.13, "Sn": 1.65, "S": -1.2}, "mean_basin_volumes_Å3": {"Mn": 11.2, "Ac": 24.0, "Sn": 14.7, "S": 27.3}}, "ground_state": {"method": "r²SCAN", "program": "our DFT code", "energy_above_hull_meV_per_atom": 2, "magnetic_order": "antiferromagnetic"}, "notes_on_the_results": {"notes": ["The remaining notes are on the crystal's structure and ground state.", "Without a U, the gap in r²SCAN of a compound with moments on an open d shell can be several times too narrow."]}, "run_times": {"this_property": ["Our DFT code, r²SCAN single point with Bader charges (20 atoms, 90 k-points, spin-polarised): 93 s on 16 vCPUs (Intel Xeon)."]}}